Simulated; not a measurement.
{"formula": "Rb2Sr2(CO3)3", "space_group": "I2_13", "property": "large polarons", "method": {"name": "r²SCAN, by Fröhlich's model and Feynman's solution of it, from the band masses, the Born charges and the vibrations at Γ", "program": "dft", "known_error": "In our tests on six simple semiconductors and halides, the electrons' coupling lay within 20% of the value that follows from measurements in five (listed by Devreese, arXiv:cond-mat/0004497) and was half of it in CuCl (whose measured phonon we took from memory), and holes, edges of d or f bands and compounds of Pb, Bi or Po weren't tested."}, "notes": ["Masses are in electron masses, at the polar phonons' energy from each band edge, and α is the Fröhlich coupling. The model leaves out short-range forces, which can trap a carrier whatever its α.", "The remaining notes are on the crystal's structure and ground state.", "The gap in r²SCAN is typically 20 to 30% too narrow, by our tests."], "caution": "Some of these results are doubtful; see the notes after them.", "values": {"electron_frohlich_coupling": 4.45, "electron_polaron_binding_meV": 179, "electron_polaron_mass_m_e": 2.0, "hole_frohlich_coupling": 15.7, "hole_polaron_binding_meV": null, "hole_polaron_mass_m_e": null, "mean_longitudinal_polar_phonon_meV": 38}, "structure": {"cell": {"a": 9.836}, "sites": [["Rb", "8a", 0.3106, 0.3106, 0.3106], ["Sr", "8a", 0.0404, 0.0404, 0.0404], ["C", "12b", 0.3413, 0, 0.25], ["O", "12b", 0.4732, 0, 0.25], ["O", "24c", 0.0193, 0.362, 0.2772]], "relaxed_in": "r²SCAN", "starting_structure": "a calculated one from the Materials Project"}, "ground_state": {"method": "r²SCAN", "program": "dft", "energy_above_hull_meV_per_atom": 1, "magnetic_order": "none"}, "notes_on_the_results": {"notes": ["ε∞ is 2.52 and ε₀ is 7.69, and 1/ε∞ − 1/ε₀, as a mean over directions, is 0.266. The longitudinal polar modes that screen most lie between 19 and 188 meV. One mean stands for them only roughly.", "Electrons, at Γ: the conductivity mass is 0.67, and α uses ⟨√m⟩² = 0.67. Summed over the polar modes, α is 4.45, and with a mean phonon of 38 meV the length √(ħ/2mω) is 12.3 Å. The polaron is bound by 179 meV, and its mass is 2.0.", "Holes, at H: the conductivity mass is 8.2, and α uses ⟨√m⟩² = 8.3, over 2 bands. Summed over the polar modes, α is 15.72, and with a mean phonon of 38 meV the length √(ħ/2mω) is 3.5 Å. The polaron is bound by 1100 meV, and its mass is 11000. The bands' mixing, which is left out, would make the polaron heavier. By direction and band, the masses run from about 3.7 to 23 or more, so one mass stands for them only roughly. The polaron's binding and mass count as no value, since so strongly coupled a carrier may well trap itself and hop, which a large polaron's model doesn't describe."]}, "run_times": {"this_property": ["r²SCAN DFPT Γ-point phonons, permittivity and Born charges with their ground state (32 atoms, 3×3×3 k-mesh, further k-points of its own for the field's response): 82 s on 16 vCPUs (AMD EPYC).", "r²SCAN single point with band energies, 2 runs (32 atoms, 3×3×3 k-mesh, bands at 56 k-points): 30 s each on 16 vCPUs (AMD EPYC).", "Together these used 38 vCPU-minutes."]}}